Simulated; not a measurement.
{"material": "amorphous Al₂Si₂O₇ on InP", "family": "amorphous insulators on silicon, germanium and other cubic channels", "design": {"channel": "InP", "host": "Si", "guest": "Al", "share": 0.5, "nitrogen": 0}, "what": "one cell of amorphous Al₂Si₂O₇", "formula": "Al22O77Si22", "method": "Quenched from the melt with the learned potential PET-MAD, which also gave the vibrations, and relaxed with its cell in r²SCAN (our DFT code). The gap with vibrations is from one snapshot, so its difference from the gap at rest is noisy. A gap is at Γ. It passes over one filled level for every 20 anions, and up to as many empty ones that are spread over fewer than ten atoms. The optical permittivity is from r²SCAN in VASP.", "check_against_measurements": {"summary": "This method failed its check, against internal photoemission from one group on 12 channels and photoemission from seven groups on silicon. Between channels, a change in the insulator's conduction edge over the channel's valence edge was 0.68 eV off (root mean square), where 0.5 was allowed and predicting no change gives 0.70. A change of insulator was 0.69 eV off for electrons, against 0.64, and 0.87 for holes, against 0.92. Without silica, both were about twice as far off as predicting no change. Against internal photoemission, the conduction edges of insulators other than silica lay 0.5 eV too low on silicon, on average, and 0.5 eV too high on germanium. Barriers for holes were 0.7 eV too high on average, and Al₂O₃'s and HfO₂'s on silicon 0.9 to 2.3 eV too high. Nine of the alloy channels weren't compared, SiGe among them. The channel's gap, which the barrier for electrons subtracts, is unchecked, as are the density, the permittivity and the bonds.", "properties": {}}, "caveats": ["By our own rule, a cell is partly crystallised if its cations' strongest Bragg peak is over half a perfect crystal's. Glassy ones have 0.15 to 0.4 of it, and some lie between.", "The hybrid's gaps of these glasses can miss those of real films by about 2 eV either way. Silica's is 9.9 eV against a measured 8.9 (Afanas'ev and Stesmans, 2000)."], "quench_ps": 13.8, "partly_crystallised": false, "density_g_cm3": 2.467, "optical_permittivity_zz": 2.344, "gap_ev": {"r2scan": 4.843, "hse06": 5.933, "dielectric_dependent_pbe0": 8.478, "dielectric_dependent_pbe0_with_vibrations": 8.279}, "cations": {"Al": {"anions_around": 4.273, "median_bond_angstrom": 1.786}, "Si": {"anions_around": 4.0, "median_bond_angstrom": 1.616}}, "largest_force_left_ev_angstrom": 0.04, "structure_from_learned_potential": {"lattice_angstrom": [[11.82, 0.0, 0.0], [0.0, 11.82, 0.0], [0.0, 0.0, 11.82]], "sites_fractional": [["O", 0.5412, 0.8563, 0.3006], ["O", 0.8917, 0.0952, 0.8851], ["O", 0.8248, 0.5154, 0.6546], ["Si", 0.5342, 0.7153, 0.6519], ["Si", 0.4477, 0.1425, 0.1877], ["Si", 0.9334, 0.0317, 0.531], ["Al", 0.5537, 0.871, 0.8037], ["O", 0.558, 0.4483, 0.403], ["O", 0.8703, 0.7032, 0.1879], ["O", 0.6935, 0.1548, 0.8081], ["Si", 0.2239, 0.2808, 0.1898], ["Al", 0.6981, 0.1703, 0.1159], ["O", 0.101, 0.691, 0.343], ["Si", 0.485, 0.5977, 0.065], ["O", 0.8732, 0.9201, 0.0195], ["O", 0.5126, 0.1347, 0.9264], ["Al", 0.0038, 0.2817, 0.7302], ["O", 0.2749, 0.4802, 0.7181], ["Al", 0.9195, 0.7762, 0.0697], ["O", 0.0241, 0.6846, 0.5484], ["O", 0.9513, 0.3828, 0.0303], ["Al", 0.8045, 0.3727, 0.651], ["Al", 0.4568, 0.5513, 0.4919], ["O", 0.8443, 0.0638, 0.4286], ["Al", 0.0064, 0.3557, 0.4704], ["O", 0.7775, 0.5167, 0.0142], ["Al", 0.1642, 0.7459, 0.227], ["O", 0.1705, 0.3079, 0.0705], ["O", 0.6813, 0.3338, 0.5796], ["O", 0.6321, 0.0606, 0.6459], ["O", 0.3077, 0.8103, 0.2605], ["O", 0.2224, 0.9715, 0.1073], ["Al", 0.5528, 0.1051, 0.7836], ["O", 0.5155, 0.4994, 0.1647], ["O", 0.0689, 0.9392, 0.9189], ["O", 0.5078, 0.7312, 0.7845], ["O", 0.958, 0.8962, 0.5438], ["Al", 0.1528, 0.103, 0.3931], ["O", 0.4705, 0.9871, 0.7732], ["O", 0.2693, 0.1304, 0.4815], ["O", 0.9693, 0.7141, 0.9438], ["O", 0.5075, 0.2347, 0.4553], ["Al", 0.2071, 0.4256, 0.4102], ["Si", 0.5744, 0.9658, 0.5635], ["Si", 0.3533, 0.4192, 0.6268], ["Si", 0.5673, 0.5327, 0.2876], ["O", 0.9666, 0.0047, 0.2559], ["Si", 0.6093, 0.3239, 0.4645], ["O", 0.6942, 0.579, 0.2746], ["O", 0.8586, 0.3058, 0.7819], ["O", 0.3682, 0.5814, 0.9934], ["O", 0.5715, 0.1958, 0.1843], ["Si", 0.0585, 0.7212, 0.8434], ["O", 0.3328, 0.2857, 0.6308], ["Si", 0.538, 0.0249, 0.0014], ["Al", 0.727, 0.8981, 0.969], ["Si", 0.7662, 0.6304, 0.6896], ["O", 0.8899, 0.6052, 0.3845], ["O", 0.3171, 0.4774, 0.4928], ["O", 0.7451, 0.6293, 0.8244], ["O", 0.068, 0.8156, 0.1279], ["O", 0.6763, 0.0419, 0.0416], ["O", 0.9321, 0.3083, 0.3558], ["Si", 0.9674, 0.0167, 0.9691], ["Al", 0.2085, 0.2167, 0.5912], ["O", 0.1113, 0.1937, 0.6941], ["O", 0.0209, 0.0943, 0.0653], ["O", 0.0352, 0.8103, 0.74], ["O", 0.1491, 0.1784, 0.2541], ["O", 0.1467, 0.307, 0.4817], ["O", 0.7137, 0.9214, 0.8174], ["Si", 0.7151, 0.6262, 0.9555], ["O", 0.2111, 0.6389, 0.1378], ["O", 0.8071, 0.1668, 0.2271], ["O", 0.8754, 0.0703, 0.6482], ["Si", 0.2376, 0.6181, 0.009], ["Al", 0.1537, 0.8724, 0.0164], ["O", 0.7582, 0.275, 0.015], ["O", 0.7429, 0.7698, 0.3627], ["Al", 0.4465, 0.7511, 0.2672], ["O", 0.4813, 0.46, 0.6126], ["O", 0.5791, 0.8486, 0.6353], ["O", 0.1686, 0.5122, 0.9527], ["O", 0.1755, 0.9819, 0.3117], ["O", 0.7395, 0.9628, 0.2577], ["Al", 0.0933, 0.0426, 0.1848], ["Al", 0.8032, 0.2143, 0.8823], ["O", 0.3983, 0.072, 0.3], ["Si", 0.0195, 0.6254, 0.4263], ["Al", 0.1578, 0.4913, 0.7985], ["Al", 0.4139, 0.1206, 0.4486], ["Al", 0.087, 0.3833, 0.9821], ["O", 0.454, 0.0025, 0.5204], ["O", 0.0459, 0.0975, 0.4915], ["O", 0.705, 0.2944, 0.3707], ["Si", 0.6664, 0.8809, 0.3437], ["Al", 0.3024, 0.9584, 0.2379], ["O", 0.1889, 0.7379, 0.9338], ["O", 0.4423, 0.6819, 0.5597], ["Si", 0.8232, 0.3989, 0.061], ["O", 0.9426, 0.3353, 0.5985], ["O", 0.2341, 0.3867, 0.2743], ["O", 0.5626, 0.8952, 0.9597], ["O", 0.0771, 0.3693, 0.8309], ["O", 0.8403, 0.7417, 0.6578], ["Al", 0.76, 0.0387, 0.7313], ["Si", 0.8017, 0.6653, 0.2971], ["O", 0.4754, 0.6225, 0.3467], ["O", 0.749, 0.7506, 0.007], ["O", 0.4781, 0.7138, 0.1313], ["Si", 0.8148, 0.2949, 0.295], ["O", 0.7951, 0.384, 0.1938], ["O", 0.6613, 0.9478, 0.4611], ["Si", 0.9657, 0.784, 0.6227], ["Si", 0.8459, 0.0412, 0.295], ["O", 0.07, 0.4936, 0.4364], ["O", 0.4496, 0.0273, 0.1075], ["O", 0.6456, 0.6393, 0.625], ["O", 0.584, 0.5955, 0.9731], ["O", 0.3515, 0.2334, 0.1627], ["O", 0.078, 0.6077, 0.7746]]}, "structure_after_r2scan": {"lattice_angstrom": [[11.642, -0.143, -0.257], [-0.143, 11.883, 0.276], [-0.257, 0.276, 11.901]], "sites_fractional": [["O", 0.5437, 0.8623, 0.3044], ["O", 0.8773, 0.0893, 0.8814], ["O", 0.8097, 0.5125, 0.6667], ["Si", 0.5227, 0.7158, 0.6542], ["Si", 0.4497, 0.1425, 0.1811], ["Si", 0.9367, 0.0306, 0.5384], ["Al", 0.5434, 0.8724, 0.7992], ["O", 0.5567, 0.4476, 0.4122], ["O", 0.8698, 0.6952, 0.1851], ["O", 0.6886, 0.1605, 0.7962], ["Si", 0.2287, 0.2808, 0.1947], ["Al", 0.7012, 0.1674, 0.112], ["O", 0.1053, 0.6994, 0.3475], ["Si", 0.487, 0.6019, 0.0752], ["O", 0.8674, 0.9142, 0.0208], ["O", 0.5073, 0.1304, 0.9097], ["Al", 0.0131, 0.286, 0.731], ["O", 0.2735, 0.4752, 0.7153], ["Al", 0.9136, 0.7683, 0.0635], ["O", 0.0278, 0.6868, 0.5507], ["O", 0.9538, 0.3836, 0.024], ["Al", 0.808, 0.372, 0.6509], ["Al", 0.4628, 0.5525, 0.5033], ["O", 0.8481, 0.0767, 0.4347], ["Al", 0.009, 0.363, 0.4728], ["O", 0.7793, 0.514, 0.999], ["Al", 0.1631, 0.742, 0.225], ["O", 0.1708, 0.3074, 0.0745], ["O", 0.689, 0.3254, 0.5724], ["O", 0.6365, 0.0568, 0.6392], ["O", 0.3111, 0.8066, 0.251], ["O", 0.2175, 0.9771, 0.109], ["Al", 0.5476, 0.1046, 0.7699], ["O", 0.5044, 0.5002, 0.1768], ["O", 0.0606, 0.946, 0.9182], ["O", 0.4982, 0.7302, 0.7852], ["O", 0.9521, 0.8943, 0.5406], ["Al", 0.1528, 0.0901, 0.3943], ["O", 0.4619, 0.9872, 0.7583], ["O", 0.2736, 0.1307, 0.4795], ["O", 0.9641, 0.7117, 0.9402], ["O", 0.5082, 0.2307, 0.4497], ["Al", 0.2119, 0.4241, 0.4093], ["Si", 0.5832, 0.9603, 0.5584], ["Si", 0.355, 0.4149, 0.6322], ["Si", 0.5644, 0.5333, 0.2969], ["O", 0.9737, 0.0199, 0.2712], ["Si", 0.6121, 0.3204, 0.4583], ["O", 0.6953, 0.5726, 0.2798], ["O", 0.8669, 0.3014, 0.7798], ["O", 0.3656, 0.601, 0.0036], ["O", 0.5767, 0.1949, 0.1761], ["Si", 0.0563, 0.721, 0.8448], ["O", 0.3352, 0.2812, 0.6358], ["Si", 0.5335, 0.0266, 0.9952], ["Al", 0.7178, 0.8947, 0.9694], ["Si", 0.7558, 0.629, 0.689], ["O", 0.8942, 0.6041, 0.3883], ["O", 0.3233, 0.4735, 0.4953], ["O", 0.7281, 0.6372, 0.8196], ["O", 0.065, 0.8135, 0.1245], ["O", 0.6744, 0.0419, 0.0396], ["O", 0.9294, 0.3175, 0.3596], ["Si", 0.9585, 0.0141, 0.9693], ["Al", 0.2085, 0.2098, 0.5888], ["O", 0.1137, 0.1964, 0.6947], ["O", 0.0105, 0.0909, 0.0659], ["O", 0.0339, 0.8112, 0.7391], ["O", 0.1543, 0.1744, 0.2563], ["O", 0.1469, 0.3077, 0.4823], ["O", 0.7053, 0.9243, 0.82], ["Si", 0.7087, 0.6241, 0.9506], ["O", 0.2008, 0.6329, 0.1423], ["O", 0.8092, 0.174, 0.2292], ["O", 0.881, 0.0621, 0.6534], ["Si", 0.2321, 0.6234, 0.0156], ["Al", 0.1492, 0.8787, 0.017], ["O", 0.7592, 0.2728, 0.0082], ["O", 0.7482, 0.767, 0.3536], ["Al", 0.4531, 0.7528, 0.2687], ["O", 0.4851, 0.4606, 0.6273], ["O", 0.5735, 0.8473, 0.6393], ["O", 0.1723, 0.5149, 0.9553], ["O", 0.1809, 0.9749, 0.3148], ["O", 0.7437, 0.9707, 0.2658], ["Al", 0.0937, 0.0446, 0.1854], ["Al", 0.7991, 0.2148, 0.8781], ["O", 0.4015, 0.0683, 0.2927], ["Si", 0.0268, 0.6287, 0.4309], ["Al", 0.1647, 0.4966, 0.8003], ["Al", 0.4153, 0.1155, 0.4401], ["Al", 0.0904, 0.3846, 0.9811], ["O", 0.4637, 0.9934, 0.5014], ["O", 0.0577, 0.0888, 0.5021], ["O", 0.6991, 0.303, 0.3582], ["Si", 0.6741, 0.8796, 0.3476], ["Al", 0.3029, 0.9556, 0.2388], ["O", 0.1839, 0.7444, 0.9391], ["O", 0.4276, 0.6801, 0.5621], ["Si", 0.825, 0.3975, 0.0516], ["O", 0.9485, 0.35, 0.6009], ["O", 0.2393, 0.384, 0.2775], ["O", 0.5524, 0.8969, 0.9574], ["O", 0.0852, 0.3711, 0.8326], ["O", 0.8389, 0.734, 0.6523], ["Al", 0.7635, 0.0421, 0.7368], ["Si", 0.8039, 0.662, 0.2961], ["O", 0.4819, 0.6255, 0.3551], ["O", 0.7455, 0.7459, 0.0028], ["O", 0.4986, 0.7151, 0.141], ["Si", 0.8127, 0.3018, 0.2908], ["O", 0.7979, 0.3871, 0.1829], ["O", 0.6778, 0.9297, 0.4705], ["Si", 0.9651, 0.781, 0.6204], ["Si", 0.8503, 0.0524, 0.3037], ["O", 0.0794, 0.4988, 0.4385], ["O", 0.4466, 0.0334, 0.0991], ["O", 0.6329, 0.6424, 0.6202], ["O", 0.5797, 0.5897, 0.982], ["O", 0.3571, 0.2392, 0.1663], ["O", 0.0812, 0.6114, 0.7794]]}, "run_times": ["r²SCAN and HSE06 on the channel's crystal in our DFT code (8 atoms): 28 s on 16 vCPUs (AMD EPYC).", "melt, quench and vibrations of the glass with PET-MAD, 6 runs (121 atoms): 1,973 to 2,787 s each on 4 vCPUs (AMD EPYC).", "r²SCAN relaxation of the glass in our DFT code, 6 runs (121 atoms): 88 to 274 s each on 16 vCPUs (AMD EPYC).", "levels of the glass in our DFT code, once with HSE06 and twice with dielectric-dependent PBE0, 6 runs (121 atoms): 221 to 248 s each on 16 vCPUs (AMD EPYC).", "melt and quench of the insulator on the channel with PET-MAD, 10 runs (265 atoms): 907 to 1,501 s each on 16 vCPUs (AMD EPYC, Intel Xeon).", "r²SCAN relaxation of the stack in our DFT code, 10 runs (265 atoms): 253 to 641 s each on 16 vCPUs (Intel Xeon)."]}